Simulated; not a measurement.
{"formula": "AgBiNpS4", "space_group": "Imma", "property": "orbital make-up of the electronic states", "method": {"name": "r²SCAN+rVV10, with Löwdin's projections of the states", "program": "our DFT code", "known_error": "In our tests on 61 crystals, our DFT code and VASP agreed within 0.05 eV on a centre and 1 point on a share nine times in ten, but another choice of orbitals often changes a share by 10 to 60% of itself, and typically moves a centre by 0.1 eV, or by 0.3 for an early metal's d and 0.7 for a metal's p."}, "notes": ["Our DFT code projects the states on free atoms' orbitals, made orthogonal by Löwdin's method, and our own script averages over energy, so counts and shares are approximate.", "A shell's centre is the mean energy of the middle 80% of its filled states, over all its element's atoms, and its marks are the means around their 10% and 90% points. Its count includes its share of the bonds, so a formally empty shell has one too.", "Energies are from the valence-band top, and states are counted down to −12 eV, or −17 for Bi 6s, Bi 6p, Np 6d and S 3p. A shell may have gaps between its marks, so its centre is a mean and needn't be a level. Weight in a distant band can pull a mark far out, and the centre too.", "In reality the 5f states of Np are much changed by spin–orbit coupling and by correlation, which are left out, so their figures are only a rough guide.", "The shares of the highest filled and the lowest empty state are means over any states that are degenerate with them. Those within 0.3 eV can differ, since a flatter band nearby can outweigh that state.", "The rest of the states lies in shells that aren't named, such as most elements' outer s, or in no orbital, as between the atoms. Most metals' empty p shells aren't projected on, so their neighbours' counts and shares take in part of that weight.", "The d shell of Np is wide enough to take in part of the neighbours' states, so its weight in the filled states can be too high.", "These states are calculated without spin–orbit coupling, which would split Bi 6p.", "The remaining notes are on the crystal's structure and ground state.", "A partly filled 5f shell has several states in r²SCAN, and a calculation can end in one that is up to 0.1 eV per atom above the lowest, with another gap and another ranking of the magnetic orders.", "The ground state's moments on neptunium are the spins alone, without the orbital moments that spin–orbit coupling brings. The real moments on neptunium, and their order, may be quite different, or they may vanish.", "r²SCAN puts the filled 5f levels of neptunium too high and the empty ones too low, so the real gap may be much wider than r²SCAN's.", "r²SCAN+rVV10 can choose the wrong magnetic order, or give one to a crystal that really has none."], "caution": "The crystal's structure or ground state is in some doubt; see the notes after the results.", "structure": {"cell": {"a": 7.892, "b": 8.054, "c": 11.335}, "sites": [["Ag", "4e", 0, 0.25, 0.626], ["Bi", "4c", 0.25, 0.25, 0.25], ["Np", "4a", 0, 0, 0], ["S", "8h", 0, 0.0024, 0.2358], ["S", "8i", 0.2318, 0.25, 0.0025]], "relaxed_in": "r²SCAN+rVV10", "starting_structure": "a calculated one from the Alexandria database"}, "values": {"filled_shells": {"Ag 4d": {"electrons_per_atom": 9.8, "centre_eV": -3.23, "lower_mark_eV": -4.3, "upper_mark_eV": -1.4}, "Bi 6s": {"electrons_per_atom": 2.0, "centre_eV": -10.06, "lower_mark_eV": -13.8, "upper_mark_eV": -2.0}, "Bi 6p": {"electrons_per_atom": 2.1, "centre_eV": null, "lower_mark_eV": null, "upper_mark_eV": -2.3}, "Np 6d": {"electrons_per_atom": 2.3, "centre_eV": null, "lower_mark_eV": null, "upper_mark_eV": -1.4}, "Np 5f": {"electrons_per_atom": 3.9, "centre_eV": -1.11, "lower_mark_eV": -2.4, "upper_mark_eV": -0.5}, "S 3p": {"electrons_per_atom": 4.6, "centre_eV": -2.76, "lower_mark_eV": -4.6, "upper_mark_eV": -1.1}}, "shares_within_0.3_eV_of_the_valence_band_top_percent": {"S 3p": 49, "Np 5f": 32, "Ag 4d": 6, "Bi 6s": 6, "Np 6d": 3, "Bi 6p": 2, "the rest": 3}, "shares_within_0.3_eV_of_the_conduction_band_bottom_percent": {"Np 5f": 84, "S 3p": 8, "Np 6d": 3, "Bi 6p": 1, "the rest": 3}, "shares_of_the_highest_filled_state_percent": {"S 3p": 58, "Np 5f": 26, "Bi 6s": 7, "Ag 4d": 6, "Bi 6p": 1, "the rest": 2}, "shares_of_the_lowest_empty_state_percent": {"Np 5f": 85, "S 3p": 5, "Np 6d": 4, "Bi 6p": 2, "the rest": 3}}, "ground_state": {"method": "r²SCAN+rVV10", "program": "our DFT code", "energy_above_hull_meV_per_atom": 20, "magnetic_order": "antiferromagnetic"}, "notes_on_the_results": {"notes": ["Part of Bi 6p lies far down, among the s bands, which pull its lower mark down to −12.0 eV, and can pull its centre too, which comes out at −4.70 eV, so neither is given as a value.", "Part of Np 6d lies far down, among the s bands, which pull its lower mark down to −12.8 eV, and can pull its centre too, which comes out at −4.80 eV, so neither is given as a value.", "The remaining notes are on the crystal's structure and ground state.", "The ground state's band edges weren't searched for again with spin–orbit coupling, so its gap with that may be too wide."]}, "run_times": {"this_property": ["Our DFT code, r²SCAN+rVV10 single point with density of states (28 atoms, 5×5×5 k-mesh, 9×9×9 k-mesh for the density of states, spin-polarised): 17 min on 32 vCPUs (Intel Xeon)."]}}